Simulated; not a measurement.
{"formula": "Sc4HfZr3", "space_group": "C2/m", "property": "electric field gradients and quadrupole couplings", "method": {"name": "r²SCAN", "program": "dft", "known_error": "In our tests on 74 crystals, none a known magnet or with a U, 83 quadrupole couplings lay typically 10% from the measured ones, but small ones can be far off, and in four salts with nearly degenerate d orbitals Fe's Mössbauer splittings were mostly 1.6 to 3 times too large."}, "notes": ["The gradients are for atoms at rest. Vzz is the tensor's principal value of largest size. A coupling is the size of eQVzz/h, for the isotope's tabulated quadrupole moment Q (Stone, IAEA, INDC(NDS)-0833, 2021). A site's number counts its element's sites in the structure's order.", "Spin–orbit coupling is left out, which can move the gradients at and beside Hf. In our tests it moved some heavy elements' by next to nothing, and Bi's in Bi₂Se₃ by over half.", "The gradients are those of the magnetic state, whose order, uneven filling of the orbitals or slight distortion can give a site a gradient or an asymmetry that the structure's symmetry forbids. Where it makes a site's atoms differ, the largest is given. An NQR line leaves out the hyperfine field of that order, which would split it."], "caution": "Some of these results are doubtful; see the notes after them.", "structure": {"cell": {"a": 21.594, "b": 3.236, "c": 5.611, "beta": 105.07}, "sites": [["Sc", "4i", 0.1251, 0, 0.4579], ["Sc", "4i", 0.376, 0, 0.0426], ["Hf", "2a", 0, 0, 0], ["Zr", "2d", 0, 0.5, 0.5], ["Zr", "4i", 0.2493, 0, 0.249]], "relaxed_in": "r²SCAN", "starting_structure": "a calculated one from the Alexandria database"}, "values": {"sites": {"Sc1": {"Vzz_1e21_V_per_m2": -0.9, "asymmetry": 0.08, "Vzz_axis": "at 43° to its shortest bond (to Zr)", "isotope": "45Sc", "quadrupole_coupling_size_MHz": 4.78, "highest_NQR_line_MHz": 1.02}, "Sc2": {"Vzz_1e21_V_per_m2": -0.85, "asymmetry": 0.02, "Vzz_axis": "at 33° to its shortest bond (to Hf)", "isotope": "45Sc", "quadrupole_coupling_size_MHz": 4.54, "highest_NQR_line_MHz": 0.973}, "Hf": {"Vzz_1e21_V_per_m2": 13.4, "asymmetry": 0.21, "isotope": "177Hf", "quadrupole_coupling_size_MHz": 1088, "highest_NQR_line_MHz": 232}, "Zr1": {"Vzz_1e21_V_per_m2": 5.46, "asymmetry": 0.32, "isotope": "91Zr", "quadrupole_coupling_size_MHz": 23.2, "highest_NQR_line_MHz": 6.83}, "Zr2": {"Vzz_1e21_V_per_m2": 4.57, "asymmetry": 0.02, "isotope": "91Zr", "quadrupole_coupling_size_MHz": 19.5, "highest_NQR_line_MHz": 5.84}}}, "ground_state": {"method": "r²SCAN", "program": "dft", "energy_above_hull_meV_per_atom": 69, "magnetic_order": "ferromagnetic", "kind_of_order_is_decided_in_this_method": false}, "notes_on_the_results": {"notes": ["At Hf, Zr1 and Zr2, a coarser mesh of k-points may change the gradient by up to a quarter, or by 0.04 × 10²¹ V/m² where it is small.", "The remaining notes are on the crystal's structure and ground state.", "Another structure of this formula, one from Alexandria in space group Pmn2_1, lies 47 meV per atom below the crystal.", "The magnetic order is undecided, since the lowest states are too close to rank with confidence. DFT often gives a metal weak moments that the real one lacks, so this one's may not be real."]}, "run_times": {"this_property": ["r²SCAN single point with electric field gradients, 2 runs (8 atoms, spin-polarised): 84 s (960 k-points) and 2.9 min (2,160 k-points) on 16 vCPUs (AMD EPYC)."]}}